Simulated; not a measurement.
{"material": "amorphous Al₉₀Ti₁₀ oxide", "family": "amorphous high-κ oxides", "design": {"base": "Al", "second": "Ti", "second_percent": 10, "third": null, "third_percent": 0, "fourth": null, "fourth_percent": 0, "nitrogen": 0}, "nominal_atomic_percent": {"Al": 35.29, "O": 60.78, "Ti": 3.92}, "method": "One cell of this glass, which learned potentials quenched from the melt and DFT then relaxed. One cell's values scatter about the glass's. Springs kept the hot anions from pairing. So fast a quench leaves more disorder than a real glass has, and the composition may really crystallise or unmix. VASP then calculated the cells in r²SCAN+rVV10 at one k-point, without spin. A cell counts as relaxed if no force is over 0.15 eV/Å. A learned potential proposes how the ions follow a strain or a field, and directions in which it slides are pinned. That can leave one cell's modulus a fifth too high. The moduli are Voigt's averages, an upper bound. Neighbours are counted within 1.32 times the cation's usual distance to its three nearest anions, and their means are over the cations. The mean bond length averages each kind of bond's median. The formation energy is from the elements' crystals and molecules, whose runs had their own cutoff and k-meshes, with no correction. The electrons' responses are plain r²SCAN's. The spectrum is of independent electrons on a finer mesh, with the empty bands raised by HSE06's shift. Tauc's line is fitted where α is 30,000 to 200,000 per cm, and no gap is given where it ends well below the cells' lowest transitions. The index is at 633 nm, from ε∞ in a finite field, with that spectrum's dispersion.", "check_against_measurements": {"summary": "Against measurements on dense films and bulk glasses of oxides and oxynitrides, this method's mean error, and its root-mean-square error in a change, were: density 1% low and 5% (45 cases); Young's modulus 18% low and 21% (29 cases); index 1% high and 3% (34 cases); dielectric constant κ 3% low and 37% (76 cases); Tauc gap 13% low and 23% (31 cases, and 1 with no value). Over amorphous materials of all sorts, they were 1% high and 2% for 50 bond lengths, and 1% high and 13% for 53 coordination numbers. No formation energy or thermal conductivity was compared.", "properties": {"density": {"bar": "met", "least_change_taken_as_resolved": "12%"}, "Young's modulus": {"bar": "missed, with an error in a change of 21% (23% among films), against a bar of 11% and 64% for predicting no change", "least_change_taken_as_resolved": "26%"}, "refractive index": {"bar": "missed, with an error in a change of 4.1% among films, against a bar of 3.5% and 19% for predicting no change", "least_change_taken_as_resolved": "7%"}, "dielectric constant κ": {"bar": "missed, with an error in a change of 37% (45% among films), against a bar of 15% and 90% for predicting no change", "least_change_taken_as_resolved": "57%"}, "Tauc gap": {"bar": "missed, with an error in a change of 23%, against a bar of 9% and 39% for predicting no change", "least_change_taken_as_resolved": "26%"}, "mean bond length": {"bar": "missed, with an error in a change of 2.7% among films, against a bar of 2% and 22% for predicting no change", "least_change_taken_as_resolved": "4%"}, "mean coordination number": {"bar": "missed, with an error in a change of 13% (15% among films), against a bar of 10% and 69% for predicting no change", "least_change_taken_as_resolved": "17%"}}}, "atoms_in_the_cell": {"Al": 36, "O": 62, "Ti": 4}, "density_g_per_cm3": 3.194, "youngs_modulus_gpa": 165.481, "mean_coordination": 4.625, "mean_bond_length_angstrom": 1.811, "formation_energy_ev_per_atom": -3.233, "bulk_modulus_gpa": 121.641, "shear_modulus_gpa": 64.983, "failures": [], "structure_from_the_learned_potential": {"cubic_cell_side_angstrom": 10.406, "positions_angstrom": {"Al": [[4.4, 4.599, 0.022], [9.885, 5.04, 6.416], [5.538, 0.966, 6.991], [1.309, 9.089, 2.353], [7.206, 3.778, 7.241], [9.124, 7.581, 1.357], [9.596, 4.396, 1.775], [4.513, 9.269, 2.028], [10.07, 9.134, 7.303], [8.133, 1.256, 8.366], [1.398, 2.686, 7.211], [8.456, 6.522, 8.627], [5.762, 6.649, 8.221], [0.541, 7.849, 9.847], [6.02, 6.204, 2.282], [0.602, 0.841, 8.973], [1.08, 7.383, 5.029], [3.462, 6.971, 3.624], [6.868, 3.589, 10.363], [3.892, 1.011, 4.382], [2.674, 0.987, 0.952], [4.463, 8.67, 6.202], [5.543, 0.694, 10.108], [4.256, 3.493, 6.26], [3.894, 4.009, 3.243], [8.236, 0.483, 0.587], [8.726, 2.817, 4.491], [1.704, 0.019, 5.712], [9.665, 3.85, 9.443], [3.679, 2.244, 9.133], [0.647, 1.714, 3.291], [8.776, 6.716, 3.848], [5.798, 6.012, 5.151], [2.282, 5.097, 5.654], [1.966, 3.715, 0.888], [6.919, 8.48, 0.147]], "O": [[9.611, 1.264, 4.59], [2.818, 9.814, 1.695], [2.045, 8.294, 3.724], [6.928, 7.788, 8.947], [8.482, 9.158, 0.621], [8.45, 4.111, 0.5], [3.395, 9.955, 5.649], [9.027, 7.699, 7.355], [4.266, 1.518, 0.574], [4.211, 7.826, 7.723], [9.376, 5.991, 2.362], [4.464, 7.369, 5.039], [4.845, 5.442, 3.597], [5.04, 0.012, 3.299], [6.99, 1.917, 7.07], [4.539, 7.534, 2.297], [4.502, 2.363, 3.129], [7.988, 9.117, 5.05], [8.082, 3.056, 8.796], [5.351, 3.337, 9.421], [5.85, 4.386, 6.104], [3.233, 4.591, 1.718], [4.765, 1.819, 5.693], [5.863, 9.693, 6.615], [0.405, 4.279, 0.507], [2.026, 1.193, 4.382], [0.37, 2.725, 8.599], [7.084, 6.281, 3.901], [0.563, 8.121, 1.153], [7.128, 0.305, 9.487], [0.234, 0.052, 2.685], [0.919, 4.032, 6.158], [9.399, 6.972, 10.041], [5.521, 9.51, 0.6], [7.821, 0.345, 2.506], [7.069, 5.354, 8.299], [3.194, 3.771, 4.837], [9.307, 8.273, 3.141], [9.469, 1.075, 9.876], [7.157, 2.627, 3.731], [8.705, 10.252, 7.377], [2.919, 3.702, 9.854], [2.07, 5.982, 4.155], [9.906, 6.354, 5.155], [4.486, 5.985, 9.31], [3.129, 2.657, 7.448], [0.569, 9.042, 5.757], [1.048, 0.91, 7.088], [6.837, 1.912, 0.895], [8.583, 3.904, 5.916], [6.458, 7.094, 6.504], [3.535, 5.076, 6.94], [7.162, 7.216, 1.36], [1.721, 6.688, 6.555], [9.913, 3.256, 3.142], [9.642, 5.188, 8.154], [0.528, 9.328, 8.819], [5.863, 4.774, 1.096], [1.802, 6.793, 9.351], [1.733, 2.198, 1.86], [2.161, 1.076, 9.707], [4.721, 0.877, 8.539]], "Ti": [[6.181, 1.629, 2.681], [7.48, 8.714, 6.689], [2.98, 6.495, 8.09], [8.949, 10.047, 3.717]]}}, "structure_relaxed_by_dft": {"cubic_cell_side_angstrom": 10.386, "positions_angstrom": {"Al": [[4.41, 4.598, 0.021], [9.868, 5.038, 6.405], [5.513, 0.951, 6.888], [1.3, 9.098, 2.356], [7.188, 3.768, 7.246], [9.133, 7.589, 1.369], [9.559, 4.419, 1.744], [4.486, 9.208, 2.018], [10.038, 9.155, 7.293], [8.082, 1.256, 8.395], [1.409, 2.69, 7.217], [8.452, 6.509, 8.615], [5.751, 6.628, 8.196], [0.55, 7.85, 9.822], [6.008, 6.166, 2.303], [0.6, 0.861, 8.985], [1.065, 7.388, 5.019], [3.437, 6.941, 3.617], [6.878, 3.575, 10.36], [3.877, 1.0, 4.311], [2.725, 1.007, 0.957], [4.441, 8.65, 6.172], [5.341, 0.344, 9.895], [4.252, 3.491, 6.228], [3.883, 3.994, 3.226], [8.172, 0.52, 0.634], [8.709, 2.822, 4.493], [1.698, 0.037, 5.696], [9.653, 3.877, 9.418], [3.732, 2.248, 9.1], [0.643, 1.731, 3.265], [8.764, 6.722, 3.849], [5.786, 5.981, 5.146], [2.28, 5.103, 5.65], [1.967, 3.738, 0.903], [6.92, 8.376, 0.173]], "O": [[9.597, 1.275, 4.591], [2.812, 9.806, 1.694], [2.036, 8.288, 3.718], [6.924, 7.775, 8.919], [8.415, 9.161, 0.65], [8.431, 4.267, 0.427], [3.383, 9.936, 5.621], [9.019, 7.697, 7.349], [4.366, 1.385, 0.509], [4.225, 7.828, 7.715], [9.395, 6.001, 2.375], [4.443, 7.332, 5.032], [4.856, 5.399, 3.609], [5.019, 10.376, 3.252], [6.937, 1.916, 7.088], [4.526, 7.481, 2.307], [4.469, 2.346, 3.054], [8.008, 9.083, 5.055], [8.085, 3.05, 8.784], [5.363, 3.324, 9.398], [5.843, 4.373, 6.104], [3.209, 4.641, 1.734], [4.741, 1.825, 5.617], [5.857, 9.663, 6.544], [0.406, 4.262, 0.501], [2.016, 1.19, 4.351], [0.382, 2.731, 8.607], [7.081, 6.263, 3.909], [0.568, 8.138, 1.144], [7.023, 0.4, 9.556], [0.21, 0.084, 2.653], [0.927, 4.039, 6.17], [9.377, 6.998, 10.024], [5.417, 9.276, 0.511], [7.744, 0.301, 2.554], [7.069, 5.347, 8.274], [3.182, 3.774, 4.82], [9.317, 8.275, 3.146], [9.422, 1.049, 9.862], [7.111, 2.609, 3.823], [8.632, 10.224, 7.41], [2.953, 3.659, 9.879], [2.04, 5.976, 4.154], [9.883, 6.353, 5.159], [4.483, 5.982, 9.295], [3.142, 2.689, 7.438], [0.548, 9.051, 5.74], [1.046, 0.919, 7.079], [7.055, 2.066, 1.052], [8.573, 3.898, 5.923], [6.443, 7.066, 6.491], [3.548, 5.098, 6.918], [7.176, 7.154, 1.391], [1.728, 6.713, 6.55], [9.863, 3.245, 3.101], [9.647, 5.202, 8.139], [0.536, 9.326, 8.801], [5.844, 4.753, 1.113], [1.799, 6.77, 9.345], [1.77, 2.213, 1.86], [2.175, 1.081, 9.705], [4.61, 0.791, 8.387]], "Ti": [[6.207, 1.658, 2.665], [7.463, 8.666, 6.678], [2.977, 6.501, 8.073], [8.935, 10.039, 3.731]]}}, "run_times": ["melt and quench on the learned potential PET-MAD-S 1.6 (with VASP's single points, to correct its pressure), 6 runs (102 atoms): 6,731 to 7,013 s each on 4 vCPUs (AMD EPYC).", "r²SCAN+rVV10 relaxation in VASP, 6 runs (102 atoms): 278 to 685 s each on 16 vCPUs (AMD EPYC, Intel Xeon).", "r²SCAN response to a field in VASP, 4 runs (102 atoms): 562 to 1,607 s each on 16 vCPUs (AMD EPYC, Intel Xeon).", "r²SCAN+rVV10 force constants in VASP, 4 runs (102 atoms): 530 to 889 s each on 16 vCPUs (AMD EPYC).", "r²SCAN+rVV10 elastic constants in VASP, 6 runs (102 atoms): 669 to 1,387 s each on 16 vCPUs (AMD EPYC, Intel Xeon).", "HSE06 levels in VASP, 4 runs (102 atoms): 105 to 426 s each on 16 vCPUs (AMD EPYC, Intel Xeon).", "r²SCAN optical spectrum in VASP, 4 runs (102 atoms): 461 to 721 s each on 16 vCPUs (AMD EPYC, Intel Xeon)."]}